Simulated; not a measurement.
{"formula": "ZnCr2O4", "space_group": "Fd-3m", "property": "the elastic constants, and the bulk, shear and Young's moduli, in a hybrid", "method": {"name": "small strains in a hybrid, starting from the crystal as relaxed in r²SCAN0", "program": "dft", "run_in": "r²SCAN0", "as_run": ["The DFT code strained the relaxed crystal in r²SCAN0. Its stresses aren't corrected for its coarse k-mesh, since r²SCAN may not hold this insulator's state."], "in_general": "The crystal is strained slightly along each independent direction, in the hybrid that relaxed it and its own magnetic order. Each cell's atoms are relaxed on a coarse k-mesh, and r²SCAN's change of stress on a fine one corrects for that, except in a magnetic or correlated insulator, or where a strain nearly closes r²SCAN's gap. The moduli are Hill's means at 0 K. The DFT code relaxes the crystal and each strained cell's atoms, and gives the stresses. Our own scripts combine them and fit the constants."}, "caution": "Some of these results are doubtful; see the notes after them.", "values": {"bulk_modulus_in_GPa": 214, "shear_modulus_in_GPa": 89, "Young's_modulus_in_GPa": 235}, "structure": {"origin_choice": 2, "cell": {"a": 8.286}, "sites": [["Zn", "8a", 0.125, 0.125, 0.125], ["Cr", "16d", 0.5, 0.5, 0.5], ["O", "32e", 0.2615, 0.2615, 0.2615]], "relaxed_in": "r²SCAN0", "starting_structure": "a measured one from the Crystallography Open Database"}, "notes_on_the_results": {"notes": ["The DFT code strained the relaxed crystal in r²SCAN0. Its stresses aren't corrected for its coarse k-mesh, since r²SCAN may not hold this insulator's state.", "Elastic constants in GPa (atoms relaxed under strains of about 1%, averaged over magnetic domains): C₁₁ = 305, C₁₂ = 169, C₄₄ = 107.", "A polycrystal, by Hill's mean: bulk modulus 214 GPa, shear modulus 89.3 GPa, Young's modulus 235 GPa, Poisson's ratio 0.32."]}, "run_times": {"this_calculation": ["r²SCAN0 relaxation in a fixed cell for the elastic constants, 5 runs (28 atoms, 32 k-points, spin-polarised): from 16 min (3 steps) to 27 min (6 steps) on 16 vCPUs, summing to 1.7 h."]}}